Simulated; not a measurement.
{"formula": "LaHfGe3", "space_group": "P6_3/mmc", "property": "Bader charges", "method": {"name": "r²SCAN, with Bader's analysis of the density", "program": "our DFT code", "known_error": "In our tests on over 100 crystals, our DFT code's and VASP's mean charges of an element differed by 0.01 e in the median, and by about 0.3 e at most, in perchlorates, where our DFT code's match a calculation with all the electrons."}, "notes": ["A Bader charge is not an oxidation state: in a salt it's usually smaller, and in an alloy it also counts how the atoms share the space.", "Our own script averages the atoms' charges, and gives any maximum of the density on a bond between two like atoms of a non-metal or metalloid to those atoms.", "Electrons between the atoms, as in an electride, count as an atom's unless the density has a maximum there.", "The values leave out spin–orbit coupling."], "structure": {"cell": {"a": 6.416, "c": 6.141}, "sites": [["La", "2c", "1/3", "2/3", 0.25], ["Hf", "2a", 0, 0, 0], ["Ge", "6h", 0.7982, 0.5964, 0.25]], "relaxed_in": "r²SCAN", "starting_structure": "a calculated one from the Alexandria database"}, "values": {"mean_charges_e": {"La": 1.58, "Hf": 1.29, "Ge": -0.96}, "mean_basin_volumes_Å3": {"La": 22.3, "Hf": 15.4, "Ge": 23.9}}, "ground_state": {"method": "r²SCAN", "program": "our DFT code", "energy_above_hull_meV_per_atom": 0, "magnetic_order": "none"}, "run_times": {"this_property": ["Our DFT code, r²SCAN single point with Bader charges (10 atoms, 8×8×8 k-mesh): 33 s on 4 vCPUs (AMD EPYC)."]}}